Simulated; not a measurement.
{"formula": "Eu2RuH6", "space_group": "Fm-3m", "property": "effective masses", "method": {"name": "r²SCAN without spin–orbit coupling or phonons, as the bare bands' conductivity masses, averaged over each edge's carriers at 300 K", "program": "The DFT code and BoltzTraP2 26.3.1", "known_error": "We have no test on magnets or on bands as narrow as its holes', whose masses depend strongly on the functional, and whose real carriers often hop as small polarons."}, "notes": ["The distance to the next band is the least at one k-point, among the states within 0.1 eV of the edge.", "A density-of-states mass is that of one band with both spins which would hold as many carriers.", "Spin–orbit coupling on its heavy atoms can change the masses markedly.", "The moments are held in their order, which a real crystal may have lost at 300 K. Another order, even of nearly the same energy, can halve or double a heavy mass.", "Values are capped at 50 mₑ. A heavier mass is only rough, and the interpolation's noise can make it far too light.", "r²SCAN puts europium's filled 4f states too high, so the holes here may be theirs where a real crystal's aren't.", "Coordinates of k are in the reciprocal axes of the conventional cell.", "The remaining notes are on the crystal's structure and ground state.", "r²SCAN can make the volume of a compound of divalent Eu 5% too small.", "r²SCAN puts europium's filled 4f states too high, so the real gap may be much wider than r²SCAN's.", "r²SCAN can choose the wrong magnetic order, or give one to a crystal that really has none."], "caution": "Some of these results are doubtful; see the notes after them.", "values": {"electron_mass_mₑ": 1.1, "electron_density_of_states_mass_mₑ": 1.4, "effective_density_of_conduction_states_at_300_K_per_cm3": 4.3e+19, "conduction_bottom_at": "X", "distance_to_the_next_conduction_band_of_its_spin_eV": 0.44, "distance_to_the_conduction_bottom_of_the_other_spin_eV": 0.11, "hole_mass_mₑ": "over 50", "hole_density_of_states_mass_mₑ": 44, "effective_density_of_valence_states_at_300_K_per_cm3": 7.3e+21, "valence_top_at": "W", "distance_to_the_next_valence_band_of_its_spin_eV": 0.0, "distance_to_the_valence_top_of_the_other_spin_eV": 2.38}, "structure": {"cell": {"a": 7.469}, "sites": [["Eu", "8c", 0.25, 0.25, 0.25], ["Ru", "4a", 0, 0, 0], ["H", "24e", 0.2303, 0, 0]], "relaxed_in": "r²SCAN", "starting_structure": "a calculated one from the Materials Project"}, "ground_state": {"method": "r²SCAN", "program": "dft", "energy_above_hull_meV_per_atom": 0, "magnetic_order": "ferromagnetic"}, "notes_on_the_results": {"notes": ["Holes, whose edge lies at W: 61 mₑ in all directions. Their density-of-states mass, that of one band with both spins which would hold as many carriers as all their valleys do, is 44.0 mₑ. At the edge's own wavevector, the next band of its spin lies 0.04 eV lower. Among the states within 0.1 eV of the edge, that vertical distance falls to zero. The other spin's edge lies about 2.38 eV lower.", "HSE06 puts the valence top near k = (0.63, 0.63, 0), so the holes' masses may differ from these.", "The gap of these bands, 0.12 eV, is well under HSE06's, 1.84, so their edges may be other states than the real ones, or have other shapes."]}, "run_times": {"this_property": ["r²SCAN single point with band energies, 2 runs (9 atoms, 8×8×8 k-mesh, spin-polarised): 10 s (bands at 29 k-points) and 10 s (bands at 1 k-point) on 4 vCPUs (AMD EPYC).", "r²SCAN single point with band energies, 4 runs (9 atoms, 8×8×8 k-mesh, spin-polarised): from 6 s (bands at 94 k-points) to 12 s (bands at 320 k-points) on 16 vCPUs (AMD EPYC), summing to 36 s.", "BoltzTraP2, band interpolation and Boltzmann transport (9 atoms, 17 bands, 179 irreducible k-points): 16 s on 4 vCPUs (Intel Xeon).", "Together these used 12 vCPU-minutes."]}}